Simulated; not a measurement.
{"formula": "Mg7NiO8", "space_group": "P4/mmm", "property": "a calculation that gave no result", "of": {"calculation": "a search for hops corrected by DFT", "settings": {"ion": "O", "by": "interstitial", "charge": 0, "directions": 1}}, "method": {"name": "a search for hops corrected by DFT, for the crystal as relaxed in r²SCAN+U (U = 2.4 eV on Ni)", "program": "UPET 0.3.1, and the DFT code"}, "notes": ["The remaining notes are on the crystal's structure and ground state.", "In our tests on oxides of divalent Mn or Ni, the gap in r²SCAN with a U was mostly too narrow, by up to 1.8 eV.", "r²SCAN+U can choose the wrong magnetic order, or give one to a crystal that really has none."], "structure": {"cell": {"a": 4.203, "c": 8.399}, "sites": [["Mg", "1a", 0, 0, 0], ["Mg", "1b", 0, 0, 0.5], ["Mg", "1c", 0.5, 0.5, 0], ["Mg", "4i", 0, 0.5, 0.2513], ["Ni", "1d", 0.5, 0.5, 0.5], ["O", "2e", 0, 0.5, 0.5], ["O", "2f", 0, 0.5, 0], ["O", "2g", 0, 0, 0.2508], ["O", "2h", 0.5, 0.5, 0.2491]], "relaxed_in": "r²SCAN+U (U = 2.4 eV on Ni)", "starting_structure": "a calculated one, made by putting other elements into a structure from the Materials Project or the Crystallography Open Database and relaxing it with the learned potential PET-OMat"}, "ground_state": {"method": "r²SCAN+U", "program": "dft", "energy_above_hull_meV_per_atom": 1, "magnetic_order": "antiferromagnetic"}, "notes_on_the_results": {"notes": ["No barrier is given for interstitial O in a neutral cell, since one candidate hop's saddle wasn't reached or wasn't sought, and the learned potential's rough energy halfway along it, 0.07 eV in this supercell, leaves open that this hop gives a lower path, once 0.05 eV is allowed for that energy's error. The search ran in the learned potential PET-OMat, in a supercell of 64 atoms that repeats every 8.4 Å, with the crystal's lattice held. The supercell is neutral, but its interstitial may pass charge to the crystal's bands, and a real one may be charged. As the potential relaxes it, without DFT, the interstitial can rest in several forms. Form A is at (0.10, 0.41, 0.45), with 1 Ni at 1.88 Å, 2 Mg at 1.93 Å and 1 O at 1.42 Å. Form B, which is 0.05 eV higher, is at (0.41, 0.41, 0.30), with 1 Ni at 1.89 Å, 2 Mg at 1.93 Å and 1 O at 1.42 Å. Form C, which is 0.05 eV higher, is at (0.40, 0.40, 0.20), with 3 Mg at 1.92 Å and 1 O at 1.42 Å. Form D, which is 0.07 eV higher, is at (0.10, 0.41, 0.05), with 3 Mg at 1.92 Å and 1 O at 1.43 Å. In r²SCAN+U, with the potential's correction for the cell's size, form A is the lowest, and form C is 0.01 eV higher, form B is 0.02 eV higher and form D is 0.03 eV higher. Energies are counted from the interstitial's lowest form, and the potential's values, with the same correction for the cell's size, are in brackets. Those values, all of the potential's other figures below and the lengths of the hops come from structures that the potential relaxed and DFT didn't. The interstitial's hops calculated in r²SCAN+U are one from form B to form D, of 2.41 Å, with its saddle at 1.23 eV (1.13); another from form B to form D, of 2.41 Å, at 1.23 eV (1.13). For the lowest interstitial, the form that is 0.02 eV higher, the form that is 0.01 eV higher, the form that is 0.03 eV higher, the saddle at 1.23 eV and the saddle at 1.23 eV, DFT's energy is that of a structure which the potential relaxed and DFT didn't. The potential's own energies, on structures that it relaxed and DFT didn't, give 1.13 eV. Taken as they stand, DFT's give a path in the ab plane at 1.23 eV, which includes 0.00 eV for the cell's size, from structures that the potential relaxed and DFT didn't. That figure is at best an upper limit, and doesn't count as a value. The path also needs 2 other kinds of hop, with lower saddles, which only the potential calculated. For such a defect a potential can be much farther from DFT than for a simple ion in a salt. In the supercell the potential has 1.12 eV for the saddle that limits its own easiest path, and on the same structures, with no atom moved, a second potential, MACE-MPA-0, has 0.83 eV."]}, "run_times": {"this_calculation": ["The learned potential PET-OMat, relaxations and nudged elastic bands for an interstitial's hops, then single points of the smaller cell in MACE-MPA-0 (65 atoms, at least 37 paths, minima and saddles relaxed again with 321 atoms): 86 min on 16 vCPUs (AMD EPYC).", "The learned potential PET-OMat, finite-difference Hessian to precondition DFT's steps, 6 runs (65 atoms): 51 to 57 s each on 4 vCPUs (AMD EPYC), summing to 5.5 min.", "r²SCAN+U single point, 6 runs (65 atoms, 1 k-point, spin-polarised): 22 to 41 s each on 4 vCPUs (AMD EPYC), summing to 2.9 min.", "Together these used 24 vCPU-hours."]}}